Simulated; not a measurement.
{"formula": "LaRh2SnAs", "space_group": "P4/nmm", "property": "Bader charges", "method": {"name": "r²SCAN, with Bader's analysis of the density", "program": "our DFT code", "known_error": "In our tests on over 100 crystals, our DFT code's and VASP's mean charges of an element differed by 0.01 e in the median, and by about 0.3 e at most, in perchlorates, where our DFT code's match a calculation with all the electrons."}, "notes": ["Sites are numbered by element in the order of the structure's list, and are given only where an element's atoms differ by 0.05 e or more.", "A Bader charge is not an oxidation state: in a salt it's usually smaller, and in an alloy it also counts how the atoms share the space.", "Our own script averages the atoms' charges, and gives any maximum of the density on a bond between two like atoms of a non-metal or metalloid to those atoms.", "Electrons between the atoms, as in an electride, count as an atom's unless the density has a maximum there.", "The values leave out spin–orbit coupling."], "values": {"mean_charges_e": {"La": 1.62, "Rh": -0.73, "Sn": 0.17, "As": -0.33}, "charges_of_unlike_sites_e": {"Rh1": -0.8, "Rh2": -0.65}, "mean_basin_volumes_Å3": {"La": 21.8, "Rh": 20.5, "Sn": 21.3, "As": 18.0}}, "structure": {"origin_choice": 2, "cell": {"a": 4.508, "c": 10.052}, "sites": [["La", "2c", 0.25, 0.25, 0.27], ["Rh", "2a", 0.75, 0.25, 0], ["Rh", "2c", 0.25, 0.25, 0.6002], ["Sn", "2c", 0.25, 0.25, 0.8647], ["As", "2b", 0.75, 0.25, 0.5]], "relaxed_in": "r²SCAN", "starting_structure": "a calculated one from the Open Quantum Materials Database"}, "ground_state": {"method": "r²SCAN", "program": "our DFT code", "energy_above_hull_meV_per_atom": 36, "magnetic_order": "none"}, "run_times": {"this_property": ["Our DFT code, r²SCAN single point with Bader charges (10 atoms, 432 k-points): 32 s on 4 vCPUs (AMD EPYC)."]}}